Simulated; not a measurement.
{"formula": "K4TlNp3Se8", "space_group": "R-3m", "property": "orbital make-up of the electronic states", "method": {"name": "r²SCAN+rVV10, with Löwdin's projections of the states", "program": "our DFT code", "known_error": "In our tests on 61 crystals, our DFT code and VASP agreed within 0.05 eV on a centre and 1 point on a share nine times in ten, but another choice of orbitals often changes a share by 10 to 60% of itself, and typically moves a centre by 0.1 eV, or by 0.3 for an early metal's d and 0.7 for a metal's p."}, "notes": ["Our DFT code projects the states on free atoms' orbitals, made orthogonal by Löwdin's method, and our own script averages over energy, so counts and shares are approximate.", "A shell's centre is the mean energy of the middle 80% of its filled states, over all its element's atoms, and its marks are the means around their 10% and 90% points. Its count includes its share of the bonds, so a formally empty shell has one too.", "Energies are from the Fermi level, and states are counted down to −12 eV, or −17 for K 3p, Tl 6s, Tl 6p, Np 6d and Se 4p. A shell may have gaps between its marks, so its centre is a mean and needn't be a level. Weight in a distant band can pull a mark far out, and the centre too.", "In reality the 5f states of Np are much changed by spin–orbit coupling and by correlation, which are left out, so their figures are only a rough guide.", "Densities of states are of both spins, and are converged to about 5%, except beside narrow peaks and in dips. Those at the Fermi level are averaged over about 0.1 eV, so beside a steep edge they take in its tail.", "The empty d shell of K isn't projected on, though those of Ca, Sr and Ba are. So the other atoms' figures take in part of that weight, and can read up to about a fifth higher than they would beside one of those three.", "The rest of the states lies in shells that aren't named, such as most elements' outer s, or in no orbital, as between the atoms. Most metals' empty p shells aren't projected on, so their neighbours' counts and shares take in part of that weight.", "The d shell of Np is wide enough to take in part of the neighbours' states, so its weight in the filled states and at the Fermi level can be too high.", "These states are calculated without spin–orbit coupling, which would split Se 4p and Tl 6p.", "The remaining notes are on the crystal's structure and ground state.", "A partly filled 5f shell has several states in r²SCAN, and a calculation can end in one that is up to 0.1 eV per atom above the lowest, with another gap and another ranking of the magnetic orders.", "The ground state's moments on neptunium are the spins alone, without the orbital moments that spin–orbit coupling brings. The real moments on neptunium, and their order, may be quite different, or they may vanish.", "r²SCAN+rVV10 can give a metal moments that are too large, or that the real one lacks, and can choose the wrong order."], "caution": "The crystal's structure or ground state is in some doubt; see the notes after the results.", "values": {"filled_shells": {"K 3p": {"electrons_per_atom": 6.0, "centre_eV": -14.08, "lower_mark_eV": -14.3, "upper_mark_eV": -13.6}, "Tl 6s": {"electrons_per_atom": 1.7, "centre_eV": -4.56, "lower_mark_eV": -6.6, "upper_mark_eV": -0.3}, "Tl 6p": {"electrons_per_atom": 1.2, "centre_eV": null, "lower_mark_eV": null, "upper_mark_eV": -2.0}, "Np 6d": {"electrons_per_atom": 2.1, "centre_eV": null, "lower_mark_eV": null, "upper_mark_eV": -1.6}, "Np 5f": {"electrons_per_atom": 4.0, "centre_eV": -0.9, "lower_mark_eV": -2.1, "upper_mark_eV": -0.3}, "Se 4p": {"electrons_per_atom": 4.7, "centre_eV": -2.43, "lower_mark_eV": -3.6, "upper_mark_eV": -1.4}}, "states_at_the_fermi_level_per_eV_per_atom": 0.29, "mean_states_per_eV_per_atom_in_ranges_from_the_fermi_level": {"−1.5 to 0 eV": 0.61, "−0.3 to 0 eV": 0.45, "0 to 0.3 eV": 0.31, "0 to 1.5 eV": 0.39}, "shares_at_the_fermi_level_percent": {"Se 4p": 41, "Np 5f": 34, "Tl 6s": 16, "Np 6d": 7, "the rest": 3}, "states_at_the_fermi_level_per_eV_per_atom_of_its_element": {"Tl 6s": 0.75, "Tl 6p": 0.006, "Np 6d": 0.1, "Np 5f": 0.52, "Se 4p": 0.23}}, "structure": {"cell": {"a": 8.633, "c": 22.458}, "sites": [["K", "3a", 0, 0, 0], ["K", "9e", 0.5, 0, 0], ["Tl", "3b", 0, 0, 0.5], ["Np", "9d", 0.5, 0, 0.5], ["Se", "6c", 0, 0, 0.2368], ["Se", "18h", 0.1583, 0.8417, 0.097]], "relaxed_in": "r²SCAN+rVV10", "starting_structure": "a calculated one from the Alexandria database"}, "ground_state": {"method": "r²SCAN+rVV10", "program": "our DFT code", "energy_above_hull_meV_per_atom": 23, "magnetic_order": "antiferromagnetic", "kind_of_order_is_decided_in_this_method": false}, "notes_on_the_results": {"notes": ["Part of Tl 6p lies far down, among the s bands, which pull its lower mark down to −12.4 eV, and can pull its centre too, which comes out at −4.63 eV, so neither is given as a value.", "Part of Np 6d lies far down, among the s bands, which pull its lower mark down to −12.5 eV, and can pull its centre too, which comes out at −4.00 eV, so neither is given as a value.", "Within 1.5 eV of the Fermi level the density of states, per eV and atom and averaged over about 0.1 eV, is highest (1.99) at −0.80 eV. It stays above half of that from −0.88 to −0.68 eV. Unaveraged, it is under 0.002, as in a gap or a very light band, from about +0.42 to +1.22 eV.", "The remaining notes are on the crystal's structure and ground state.", "The magnetic order is undecided, since the states that were compared may fill their orbitals differently.", "The ground state's Fermi level lies about 0.4 eV below a gap of about 0.8 eV, with 4 holes between them for every 32 atoms. r²SCAN puts the filled 5f levels of neptunium too high and the empty ones too low, which can close a gap.", "Spin–orbit coupling takes the ground state's density of states at the Fermi level from 0.29 to 0.46 per eV per atom."]}, "run_times": {"this_property": ["Our DFT code, r²SCAN+rVV10 single point with density of states (32 atoms, 5×5×5 k-mesh, 9×9×9 k-mesh for the density of states, spin-polarised): 15 min on 16 vCPUs (Intel Xeon)."]}}